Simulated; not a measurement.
{"series": "Responses to fields and strains: Fluorite oxides with 2 Al on cation sites and 2 H on anion sites, in a cell of 32 formula units, stress-free", "what_changes": "the host", "about": "These values are gathered from the members' own records, and the series may have further members that aren't given here. A pair of members is compared in the methods that have both. The methods disagree on it if two put it in opposite orders, each by more than any stated margin, and it's otherwise too close to tell if one is within that margin. Signs are counted likewise. A percentage is null where the mean size is within the margin. Agreement between methods doesn't show that they're right.", "quantities": [{"quantity": "the polar phase's mean static permittivity", "methods_and_checks": ["DFT, for one domain at 0 K, from structures that the learned potential PET-MAD proposed. Each functional has its own relaxations. Against measurements, the static permittivity of stress-free cells in r²SCAN+rVV10 had errors of −31 to +145% (8 values) in HfO2 and its alloys and −11 to +27% (6 values) in ZrO2 and its alloys."], "members": [{"member": "Hf0.5Zr0.5O2", "r²SCAN+rVV10": 23.2, "r²SCAN": 24.0, "PBEsol": 24.5, "LDA": 23.3, "HSE06": 23.1}, {"member": "HfO2", "r²SCAN+rVV10": 21.1, "r²SCAN": 21.7, "PBEsol": 22.5, "LDA": 21.4, "HSE06": 21.0}, {"member": "ZrO2", "r²SCAN+rVV10": 25.1, "r²SCAN": 25.8, "PBEsol": 26.3, "LDA": 24.8, "HSE06": 24.8}], "agreement": {"margin": 0.2, "all methods": {"on_each_member's_sign": {"agree": 3, "disagree": 0}, "on_each_pair's_order": {"agree": 3, "disagree": 0}}, "r²SCAN against r²SCAN+rVV10": {"on_each_member's_sign": {"agree": 3, "disagree": 0}, "on_each_pair's_order": {"agree": 3, "disagree": 0}, "mean_difference": 0.7, "mean_absolute_difference_as_percent_of_the_mean_size": 3.0, "mean_absolute_difference_in_changes_between_members_as_percent_of_their_mean_size": 5.0}, "PBEsol against r²SCAN+rVV10": {"on_each_member's_sign": {"agree": 3, "disagree": 0}, "on_each_pair's_order": {"agree": 3, "disagree": 0}, "mean_difference": 1.3, "mean_absolute_difference_as_percent_of_the_mean_size": 5.6, "mean_absolute_difference_in_changes_between_members_as_percent_of_their_mean_size": 5.0}, "LDA against r²SCAN+rVV10": {"on_each_member's_sign": {"agree": 3, "disagree": 0}, "on_each_pair's_order": {"agree": 3, "disagree": 0}, "mean_difference": 0.0333, "mean_absolute_difference_as_percent_of_the_mean_size": 1.0, "mean_absolute_difference_in_changes_between_members_as_percent_of_their_mean_size": 15.0}, "HSE06 against r²SCAN+rVV10": {"on_each_member's_sign": {"agree": 3, "disagree": 0}, "on_each_pair's_order": {"agree": 3, "disagree": 0}, "mean_difference": -0.167, "mean_absolute_difference_as_percent_of_the_mean_size": 0.7, "mean_absolute_difference_in_changes_between_members_as_percent_of_their_mean_size": 5.0}}}, {"quantity": "the polar phase's e33, in C/m²", "methods_and_checks": ["DFT, for one domain at 0 K, from structures that the learned potential PET-MAD proposed. Each functional has its own relaxations. Signs are for an axis along the polarisation, as counted from the fluorite structure. This quantity wasn't checked against measurements in HfO2 or ZrO2."], "members": [{"member": "Hf0.5Zr0.5O2", "r²SCAN+rVV10": -1.54, "r²SCAN": -1.42, "PBEsol": -1.48, "LDA": -1.66, "HSE06": -1.4}, {"member": "HfO2", "r²SCAN+rVV10": -1.69, "r²SCAN": -1.56, "PBEsol": -1.65, "LDA": -1.8, "HSE06": -1.58}, {"member": "ZrO2", "r²SCAN+rVV10": -1.99, "r²SCAN": -1.79, "PBEsol": -1.93, "LDA": -2.2, "HSE06": -1.7}], "agreement": {"margin": 0.015, "all methods": {"on_each_member's_sign": {"agree": 3, "disagree": 0}, "on_each_pair's_order": {"agree": 3, "disagree": 0}}, "r²SCAN against r²SCAN+rVV10": {"on_each_member's_sign": {"agree": 3, "disagree": 0}, "on_each_pair's_order": {"agree": 3, "disagree": 0}, "mean_difference": 0.15, "mean_absolute_difference_as_percent_of_the_mean_size": 8.6, "mean_absolute_difference_in_changes_between_members_as_percent_of_their_mean_size": 17.8}, "PBEsol against r²SCAN+rVV10": {"on_each_member's_sign": {"agree": 3, "disagree": 0}, "on_each_pair's_order": {"agree": 3, "disagree": 0}, "mean_difference": 0.0533, "mean_absolute_difference_as_percent_of_the_mean_size": 3.1, "mean_absolute_difference_in_changes_between_members_as_percent_of_their_mean_size": 4.4}, "LDA against r²SCAN+rVV10": {"on_each_member's_sign": {"agree": 3, "disagree": 0}, "on_each_pair's_order": {"agree": 3, "disagree": 0}, "mean_difference": -0.147, "mean_absolute_difference_as_percent_of_the_mean_size": 8.4, "mean_absolute_difference_in_changes_between_members_as_percent_of_their_mean_size": 22.2}, "HSE06 against r²SCAN+rVV10": {"on_each_member's_sign": {"agree": 3, "disagree": 0}, "on_each_pair's_order": {"agree": 3, "disagree": 0}, "mean_difference": 0.18, "mean_absolute_difference_as_percent_of_the_mean_size": 10.3, "mean_absolute_difference_in_changes_between_members_as_percent_of_their_mean_size": 40.0}}}, {"quantity": "the polar phase's d33 with its plane clamped, in pm/V", "methods_and_checks": ["DFT, for one domain at 0 K, from structures that the learned potential PET-MAD proposed. Each functional has its own relaxations. Signs are for an axis along the polarisation, as counted from the fluorite structure. This quantity wasn't checked against measurements in HfO2 or ZrO2."], "members": [{"member": "Hf0.5Zr0.5O2", "r²SCAN+rVV10": -3.96, "r²SCAN": -3.64, "PBEsol": -3.99, "LDA": -4.32, "HSE06": -3.52}, {"member": "HfO2", "r²SCAN+rVV10": -4.39, "r²SCAN": -4.04, "PBEsol": -4.52, "LDA": -4.79, "HSE06": -4.04}, {"member": "ZrO2", "r²SCAN+rVV10": -5.6, "r²SCAN": -4.95, "PBEsol": -5.66, "LDA": -6.37, "HSE06": -4.52}], "agreement": {"margin": 0.05, "all methods": {"on_each_member's_sign": {"agree": 3, "disagree": 0}, "on_each_pair's_order": {"agree": 3, "disagree": 0}}, "r²SCAN against r²SCAN+rVV10": {"on_each_member's_sign": {"agree": 3, "disagree": 0}, "on_each_pair's_order": {"agree": 3, "disagree": 0}, "mean_difference": 0.44, "mean_absolute_difference_as_percent_of_the_mean_size": 9.5, "mean_absolute_difference_in_changes_between_members_as_percent_of_their_mean_size": 20.1}, "PBEsol against r²SCAN+rVV10": {"on_each_member's_sign": {"agree": 3, "disagree": 0}, "on_each_pair's_order": {"agree": 3, "disagree": 0}, "mean_difference": -0.0733, "mean_absolute_difference_as_percent_of_the_mean_size": 1.6, "mean_absolute_difference_in_changes_between_members_as_percent_of_their_mean_size": 6.1}, "LDA against r²SCAN+rVV10": {"on_each_member's_sign": {"agree": 3, "disagree": 0}, "on_each_pair's_order": {"agree": 3, "disagree": 0}, "mean_difference": -0.51, "mean_absolute_difference_as_percent_of_the_mean_size": 11.0, "mean_absolute_difference_in_changes_between_members_as_percent_of_their_mean_size": 25.0}, "HSE06 against r²SCAN+rVV10": {"on_each_member's_sign": {"agree": 3, "disagree": 0}, "on_each_pair's_order": {"agree": 3, "disagree": 0}, "mean_difference": 0.623, "mean_absolute_difference_as_percent_of_the_mean_size": 13.4, "mean_absolute_difference_in_changes_between_members_as_percent_of_their_mean_size": 44.5}}}, {"quantity": "the tetragonal phase's mean static permittivity", "methods_and_checks": ["DFT, for one domain at 0 K, from structures that the learned potential PET-MAD proposed. Each functional has its own relaxations. Against measurements, the static permittivity of stress-free cells in r²SCAN+rVV10 had errors of −31 to +145% (8 values) in HfO2 and its alloys and −11 to +27% (6 values) in ZrO2 and its alloys."], "members": [{"member": "Hf0.5Zr0.5O2", "note": "In every method the tetragonal cell has distorted with the cell's own period, and only 40 to 77% of the Hf and Zr that could have eight bonds keep them. That can halve its permittivity. In r²SCAN+rVV10 the tetragonal cell would deform if it were wholly free, so its permittivity is only that of a held cell. The other methods weren't tested for that. The tetragonal phase's ions don't respond linearly to fields of ±1 MV/cm in r²SCAN+rVV10, so its linear values may hold only for much smaller ones.", "PBEsol": 27.8, "LDA": 39.7, "HSE06": 25.9}, {"member": "HfO2", "note": "In every method the tetragonal cell has distorted with the cell's own period, and only 47 to 77% of the Hf and Zr that could have eight bonds keep them. That can halve its permittivity. In r²SCAN+rVV10 the tetragonal cell would deform if it were wholly free, so its permittivity is only that of a held cell. The other methods weren't tested for that.", "PBEsol": 59.1, "LDA": 33.6, "HSE06": 31.1}, {"member": "ZrO2", "note": "In HSE06 the tetragonal cell has distorted with the cell's own period, and only 60% of the Hf and Zr that could have eight bonds keep them. That can halve its permittivity. The other methods are in a less distorted form.", "r²SCAN+rVV10": 40.4, "r²SCAN": 45.5, "PBEsol": 43.0, "LDA": 36.0, "HSE06": 35.5}]}, {"quantity": "the monoclinic phase's mean static permittivity", "methods_and_checks": ["DFT, for one domain at 0 K, from structures that the learned potential PET-MAD proposed. Each functional has its own relaxations. Against measurements, the static permittivity of stress-free cells in r²SCAN+rVV10 had errors of −31 to +145% (8 values) in HfO2 and its alloys and −11 to +27% (6 values) in ZrO2 and its alloys."], "members": [{"member": "Hf0.5Zr0.5O2", "r²SCAN+rVV10": 17.9, "r²SCAN": 18.3, "PBEsol": 18.9, "LDA": 18.0, "HSE06": 17.7}, {"member": "HfO2", "r²SCAN+rVV10": 16.9, "r²SCAN": 17.3, "PBEsol": 17.9, "LDA": 17.1, "HSE06": 16.7}, {"member": "ZrO2", "r²SCAN+rVV10": 19.1, "r²SCAN": 19.4, "PBEsol": 19.9, "LDA": 18.9, "HSE06": 18.8}], "agreement": {"margin": 0.2, "all methods": {"on_each_member's_sign": {"agree": 3, "disagree": 0}, "on_each_pair's_order": {"agree": 3, "disagree": 0}}, "r²SCAN against r²SCAN+rVV10": {"on_each_member's_sign": {"agree": 3, "disagree": 0}, "on_each_pair's_order": {"agree": 3, "disagree": 0}, "mean_difference": 0.367, "mean_absolute_difference_as_percent_of_the_mean_size": 2.0, "mean_absolute_difference_in_changes_between_members_as_percent_of_their_mean_size": 4.5}, "PBEsol against r²SCAN+rVV10": {"on_each_member's_sign": {"agree": 3, "disagree": 0}, "on_each_pair's_order": {"agree": 3, "disagree": 0}, "mean_difference": 0.933, "mean_absolute_difference_as_percent_of_the_mean_size": 5.2, "mean_absolute_difference_in_changes_between_members_as_percent_of_their_mean_size": 9.1}, "LDA against r²SCAN+rVV10": {"on_each_member's_sign": {"agree": 3, "disagree": 0}, "on_each_pair's_order": {"agree": 3, "disagree": 0}, "mean_difference": 0.0333, "mean_absolute_difference_as_percent_of_the_mean_size": 0.9, "mean_absolute_difference_in_changes_between_members_as_percent_of_their_mean_size": 18.2}, "HSE06 against r²SCAN+rVV10": {"on_each_member's_sign": {"agree": 3, "disagree": 0}, "on_each_pair's_order": {"agree": 3, "disagree": 0}, "mean_difference": -0.233, "mean_absolute_difference_as_percent_of_the_mean_size": 1.3, "mean_absolute_difference_in_changes_between_members_as_percent_of_their_mean_size": 4.5}}}]}